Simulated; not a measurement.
{"formula": "Ti4VFe", "space_group": "C2/m", "property": "magnetic ordering temperature, exchange couplings and magnons", "method": {"name": "r²SCAN linear response, with a classical Monte Carlo", "program": "The DFT code and UppASD 6.0.2"}, "notes": ["The spins are turned slightly, with all the electrons free to relax, and the energy is mapped on E = −Σ J e·e over pairs of unit vectors, so a positive J favours parallel spins.", "The model leaves out anisotropy, which can hold a collinear order against a small gain.", "The Curie–Weiss temperature is much rougher than an ordering temperature, and can have the wrong sign where couplings compete.", "A coupling's neighbours are the number of such pairs that an atom of its first site has, on average.", "An element's sites are numbered as they come in the structure.", "The remaining notes are on the crystal's structure and ground state.", "r²SCAN puts the magnetic metals Cr, Fe and Co too low in energy beside many of their compounds, so one that has been made can seem unstable, most of all where that element is among its competing phases.", "r²SCAN can give a metal moments that are too large, or that the real one lacks, and can choose the wrong order."], "caution": "Some of these results are doubtful; see the notes after them.", "values": {"neel_temperature_K": null, "mean_field_temperature_K": null, "curie_weiss_temperature_K": -159, "model_keeps_the_order": false, "magnon_bandwidth_meV": null, "mean_spins_with_what_they_induce_μB": {"V": 1.58, "Fe": 1.38}, "chief_couplings": [{"pair": "V–Fe", "distance_Å": 2.84, "neighbours": 2, "spins": "opposed", "J_meV": -28.5}, {"pair": "V–Fe", "distance_Å": 4.32, "neighbours": 4, "spins": "parallel", "J_meV": 1.5}, {"pair": "V–V", "distance_Å": 4.31, "neighbours": 2, "spins": "parallel", "J_meV": 9.7}, {"pair": "V–V", "distance_Å": 5.67, "neighbours": 2, "spins": "parallel", "J_meV": -5.2}, {"pair": "V–V", "distance_Å": 8.63, "neighbours": 4, "spins": "parallel", "J_meV": -2.1}, {"pair": "V–V", "distance_Å": 8.63, "neighbours": 2, "spins": "parallel", "J_meV": -0.8}, {"pair": "Fe–Fe", "distance_Å": 4.31, "neighbours": 2, "spins": "parallel", "J_meV": 5.4}, {"pair": "Fe–Fe", "distance_Å": 5.67, "neighbours": 2, "spins": "parallel", "J_meV": 9.2}]}, "structure": {"cell": {"a": 9.367, "b": 4.312, "c": 5.673, "beta": 126.95}, "sites": [["Ti", "4i", 0.316, 0, 0.6794], ["Ti", "4i", 0.3435, 0, 0.1954], ["V", "2a", 0, 0, 0], ["Fe", "2c", 0, 0, 0.5]], "relaxed_in": "r²SCAN", "starting_structure": "a guess, made by putting other elements into a known structure and scaling its cell"}, "ground_state": {"method": "r²SCAN", "program": "dft", "energy_above_hull_meV_per_atom": 77, "magnetic_order": "antiferromagnetic"}, "notes_on_the_results": {"notes": ["In this calculation it is a metal. The moment on Ti2 (0.26 μB) counts as induced, and not as a spin. Induced moments are by Hirshfeld's partitioning. The spins of Fe are given the atoms' own moments, by Hirshfeld's partitioning, since the DFT code's figure for the moment that turns with each is much smaller, or of the other sign. The magnons depend on that choice, and are rough.", "All of one atom's couplings add up to: V +54.2, Fe +113 meV. In such a sum each counts as positive where it favours this order. The model fades them out between 12 and 24 Å, and each sum is of the faded ones, though the chief couplings are given whole. In the model, parallel spins lie 62 meV per spin above this order, with the structure held.", "Cooled in UppASD, the model ends in a spiral or canted state, 0.64 meV per spin below this order. That gain is 1.5% of the cooled state's energy. In that state the V–Fe pairs at 4.32 Å that are parallel in this order have a mean cosine of +0.45, and the V–V pairs at 8.63 Å that are parallel in this order have a mean cosine of −0.01.", "In a classical Monte Carlo (UppASD) the cooled state orders at 202 K, against 347 K in mean field. Since that state isn't the collinear order that was calculated, neither of its temperatures is given as a value. Couplings from small turns may not hold so far from the calculated order, so they suggest only that turning some spins would lower it.", "The response is on a k-mesh of 504 points, with a smearing of 0.1 eV.", "A metal's distant couplings converge slowly. In our test on 142 metals of up to 16 atoms, by the force theorem, a k-mesh 1.5 times as fine, with the couplings faded out by 36 Å, changed the mean-field temperature by a median 1%. It changed those stiffnesses and magnon speeds that we would give as values by a median 3%, and one in ten by over 14%, and it reversed the order's stability against small turns in 9 of the metals."]}, "run_times": {"this_property": ["r²SCAN single point (12 atoms, 80 k-points, spin-polarised, light settings): 14 s on 4 vCPUs (AMD EPYC).", "r²SCAN single point with exchange couplings (12 atoms, 504 k-points, spin-polarised): 51 min on 16 vCPUs (Intel Xeon).", "UppASD, classical Heisenberg Monte Carlo temperature scan with the model's ground state (4 spins and 2,516 couplings per cell, supercells of some thousands of spins): 5.8 min on 4 vCPUs (AMD EPYC).", "Together these used 14 vCPU-hours."]}}